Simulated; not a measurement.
{"formula": "Ni2Pd3", "space_group": "C2/c", "property": "band gap", "method": {"name": "HSE06, without phonons or spin–orbit coupling", "program": "dft", "known_error": "In our tests HSE06 closed several narrow gaps, of up to 0.3 eV, and an optical one of 0.75 eV. A zero can also be false where the real crystal has a lower symmetry."}, "notes": ["The remaining notes are on the crystal's structure and ground state.", "r²SCAN can give a metal moments that are too large, or that the real one lacks, and can choose the wrong order."], "values": {"band_gap_eV": 0.0}, "structure": {"cell": {"a": 4.634, "b": 13.244, "c": 4.672, "beta": 110.18}, "sites": [["Ni", "4e", 0, 0.0521, 0.25], ["Ni", "4e", 0, 0.6493, 0.25], ["Pd", "4e", 0, 0.2456, 0.25], ["Pd", "4e", 0, 0.454, 0.25], ["Pd", "4e", 0, 0.8562, 0.25]], "relaxed_in": "r²SCAN", "starting_structure": "a calculated one from the Alexandria database"}, "ground_state": {"method": "r²SCAN", "program": "dft", "energy_above_hull_meV_per_atom": 47, "band_gap_eV": 0.0, "magnetic_order": "ferromagnetic"}, "notes_on_the_results": {"notes": ["Neither spin has a gap at the Fermi level in HSE06."]}, "run_times": {"this_property": ["HSE06 single point with band energies (10 atoms, 100 k-points, bands at 14 k-points, spin-polarised): 16 min on 16 vCPUs (AMD EPYC).", "HSE06 single point (10 atoms, 100 k-points, spin-polarised): 13 min on 16 vCPUs (AMD EPYC).", "Together these used 7.8 vCPU-hours."]}}